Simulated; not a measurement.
{"formula": "TlVSbCl6", "space_group": "P312", "property": "refractive index and optical absorption", "method": {"name": "r²SCAN+U+rVV10 by independent particles, moved to HSE06's gap, without excitons, local fields, phonons or spin–orbit coupling", "program": "dft", "known_error": "We have no test on magnets, and in our tests on 54 other crystals with direct gaps over 1.2 eV, it missed the refractive index measured below the gap by 3% on average."}, "notes": ["In a magnet one shift for all transitions is crude, and those within an ion's own shell, which colour many such crystals, are missing. If p, d or f levels of Tl and Sb form a band edge, spin–orbit coupling mixes them, which can brighten a weak or forbidden transition, though not one that parity forbids.", "Spin–orbit coupling, which is left out, narrows the band gap by an estimated 0.26 eV, and may move the onsets by as much.", "The onsets share the error of HSE06's gap. In our tests on 44 magnetic insulators of 3d metals, HSE06 missed the measured gap, mostly an edge of absorption, by 0.7 eV on average, and was usually too wide.", "The remaining notes are on the crystal's structure and ground state.", "In our tests on five chlorides and bromides, the gap in r²SCAN with a U was up to 1.5 eV too narrow.", "With spin–orbit coupling a gap in r²SCAN+U+rVV10 is usually too narrow, so it needn't be nearer the real one than the gap without.", "r²SCAN+U+rVV10 can choose the wrong magnetic order, or give one to a crystal that really has none."], "caution": "Some of these results are doubtful; see the notes after them.", "values": {"refractive_index_at_long_wavelengths": 1.99, "electronic_permittivity": 3.97, "refractive_index_at_589_nm": 2.08, "refractive_index_at_589_nm_by_polarisation": {"across c": 2.09, "along c": 2.06}, "birefringence_at_long_wavelengths": 0.027, "birefringence_at_589_nm": 0.031, "abbe_number": 14, "onset_of_direct_absorption_at_1_per_μm_eV": 3.09, "onset_above_band_gap_eV": 0.09, "onset_of_direct_absorption_at_10_per_μm_eV": 3.71, "direct_absorption_at_589_nm_per_μm": 0, "efficiency_of_an_ideal_solar_cell_0.5_μm_thick_by_direct_absorption_percent": 3.5}, "structure": {"cell": {"a": 6.697, "c": 6.824}, "sites": [["Tl", "1a", 0, 0, 0], ["V", "1d", "1/3", "2/3", 0.5], ["Sb", "1f", "2/3", "1/3", 0.5], ["Cl", "6l", 0.0183, 0.3784, 0.7155]], "relaxed_in": "r²SCAN+U+rVV10 (U = 1 eV on V)", "starting_structure": "a calculated one from the Alexandria database"}, "ground_state": {"method": "r²SCAN+U+rVV10", "program": "dft", "energy_above_hull_meV_per_atom": 54, "magnetic_order": "antiferromagnetic"}, "notes_on_the_results": {"notes": ["Every transition is moved up by 0.69 eV, which makes the least direct gap 3.06 eV, as in HSE06. The band gap in HSE06 is 3.00 eV, and without phonons nothing is absorbed between the two.", "The transition across r²SCAN+U+rVV10's least direct gap is weak: its Kane energy 2|p|²/m is 0.05 eV, as a mean over polarisations (0.07 across c and 0.01 along c). The first transition at that point whose mean Kane energy is 1 eV or more lies 1.34 eV higher.", "The polarisations' onsets lie close together: their spread, from where one reaches 1 per μm to where all do, is 0.03 eV.", "Up to 10 eV, the mean ε₂, smoothed by 0.1 eV, has peaks of 1.0 at 3.7 eV, 4.5 at 5.0 eV and 6.4 at 6.9 eV.", "Sunlight (AM1.5G) offers 1.9 mA/cm² above the band gap of 3.00 eV, of which a film 500 nm thick on a mirror, with no reflection at its front, absorbs 1.4 by direct transitions. With only the radiative loss of a perfect absorber with that gap, a film's efficiency would be 3.5%.", "The order of its spins splits polarisations that the given structure makes alike, so the spread of the onsets is unsure, and the birefringence may owe something to that order."]}, "run_times": {"this_property": ["HSE06 single point with band energies (18 atoms, 18 k-points, bands at 7 k-points, spin-polarised): 2.5 min on 16 vCPUs (Intel Xeon).", "r²SCAN+U+rVV10 single point with independent-particle optics (18 atoms, 96 k-points, 187 bands, k·p interpolation between the k-points, spin-polarised): 2.5 min on 16 vCPUs (Intel Xeon).", "r²SCAN+U+rVV10 single point with independent-particle optics (18 atoms, 96 k-points, 1 k-point for the optics, 44 empty bands, spin-polarised): 2.1 min on 16 vCPUs (Intel Xeon).", "Together these used 1.9 vCPU-hours."]}}